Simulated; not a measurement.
{"formula": "LaNiSi3", "space_group": "Cmmm", "property": "plasma frequency and Fermi velocity", "method": {"name": "r²SCAN", "program": "The DFT code and BoltzTraP2 26.3.1", "known_error": "In our tests on 28 metals, its plasma frequencies missed the measured ones by 13% in the median and were mostly too high, most of all in the magnets Fe and FeSn, at 1.7 and 2.6 times the measured."}, "notes": ["BoltzTraP2 interpolated the bands from 1440 irreducible k-points. The sums over the Fermi surface are at 300 K, without spin–orbit coupling. The plasma frequency is Drude's, unscreened. All electrons are taken to have one mean free path λ, which isn't calculated. Correlations that make electrons heavier are left out."], "caution": "The crystal's structure or ground state is in some doubt; see the notes after the results.", "structure": {"cell": {"a": 4.04, "b": 21.477, "c": 4.121}, "sites": [["La", "4i", 0, 0.1673, 0], ["Ni", "4j", 0, 0.3937, 0.5], ["Si", "4i", 0, 0.4453, 0], ["Si", "4j", 0, 0.0548, 0.5], ["Si", "4j", 0, 0.2825, 0.5]], "relaxed_in": "r²SCAN", "starting_structure": "a calculated one from the Alexandria database"}, "values": {"plasma_frequency_eV": 3.62, "rms_fermi_velocity_1e5_m_per_s": 5.78, "resistivity_times_mean_free_path_1e-16_ohm_m2": 23.1, "lowest_plasma_frequency_eV": 2.32, "highest_plasma_frequency_eV": 4.34, "resistivity_times_mean_free_path_along_best_axis_1e-16_ohm_m2": 16.2, "resistivity_times_mean_free_path_along_worst_axis_1e-16_ohm_m2": 52.9}, "ground_state": {"method": "r²SCAN", "program": "dft", "energy_above_hull_meV_per_atom": 32, "magnetic_order": "none"}, "notes_on_the_results": {"notes": ["The plasma frequency is 4.34 eV along a, 3.89 along c and 2.32 along b, with a root mean square of 3.62. On their own k-mesh, these sums have 0.27 states per eV and atom at the Fermi level.", "The resistivity times λ is 16.2 × 10⁻¹⁶ Ω m² along a, 20.4 along c and 52.9 along b, with a harmonic mean of 23.1.", "The remaining notes are on the crystal's structure and ground state.", "Another structure of this formula, one built by analogy with a form of LaCoSi₃, in space group I4mm, lies 30 meV per atom below the crystal."]}, "run_times": {"this_property": ["r²SCAN single point with band energies, 7 runs (10 atoms, 240 k-points): from 6 s (bands at 96 k-points) to 51 s (bands at 1,440 k-points) on 16 vCPUs, summing to 2.3 min.", "BoltzTraP2, band interpolation and Boltzmann transport, 4 runs (10 atoms, 5 bands): from 3 s (96 irreducible k-points) to 11 s (1,440 irreducible k-points) on 4 vCPUs (Intel Xeon), summing to 21 s.", "Together these used 38 vCPU-minutes."]}}